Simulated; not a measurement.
{"formula": "ZnAl3", "space_group": "Cmmm", "property": "plasma frequency and Fermi velocity", "method": {"name": "r²SCAN", "program": "The DFT code and BoltzTraP2 26.3.1", "known_error": "In our tests on 28 metals, its plasma frequencies missed the measured ones by 13% in the median and were mostly too high, most of all in the magnets Fe and FeSn, at 1.7 and 2.6 times the measured."}, "notes": ["BoltzTraP2 interpolated the bands from 3456 irreducible k-points. The sums over the Fermi surface are at 300 K, without spin–orbit coupling. The plasma frequency is Drude's, unscreened. All electrons are taken to have one mean free path λ, which isn't calculated. Correlations that make electrons heavier are left out."], "caution": "The crystal's structure or ground state is in some doubt; see the notes after the results.", "structure": {"cell": {"a": 5.604, "b": 7.879, "c": 2.832}, "sites": [["Zn", "2a", 0, 0, 0], ["Al", "2b", 0.5, 0, 0], ["Al", "4f", 0.25, 0.25, 0.5]], "relaxed_in": "r²SCAN", "starting_structure": "a calculated one from the Alexandria database"}, "values": {"plasma_frequency_eV": 10.39, "rms_fermi_velocity_1e5_m_per_s": 13.9, "resistivity_times_mean_free_path_1e-16_ohm_m2": 6.64, "lowest_plasma_frequency_eV": 10.27, "highest_plasma_frequency_eV": 10.5, "resistivity_times_mean_free_path_along_best_axis_1e-16_ohm_m2": 6.5, "resistivity_times_mean_free_path_along_worst_axis_1e-16_ohm_m2": 6.77}, "ground_state": {"method": "r²SCAN", "program": "dft", "energy_above_hull_meV_per_atom": 29, "magnetic_order": "none"}, "notes_on_the_results": {"notes": ["The plasma frequency is 10.50 eV along a, 10.39 along b and 10.27 along c, with a root mean square of 10.39. On their own k-mesh, these sums have 0.33 states per eV and atom at the Fermi level.", "The resistivity times λ is 6.50 × 10⁻¹⁶ Ω m² along a, 6.67 along b and 6.77 along c, with a harmonic mean of 6.64.", "The remaining notes are on the crystal's structure and ground state.", "Another structure of this formula, one from Alexandria in space group R-3m, lies 10 meV per atom below the crystal."]}, "run_times": {"this_property": ["r²SCAN single point with band energies, 5 runs (4 atoms, 704 k-points): from 7 s (bands at 198 k-points) to 8 s (bands at 320 k-points) on 4 vCPUs, summing to 38 s.", "r²SCAN single point with band energies, 3 runs (4 atoms, 704 k-points): from 5 s (bands at 1,728 k-points) to 8 s (bands at 1,284 k-points) on 16 vCPUs, summing to 19 s.", "BoltzTraP2, band interpolation and Boltzmann transport, 3 runs (4 atoms, 5 bands): from 7 s (198 irreducible k-points) to 14 s (1,284 irreducible k-points) on 4 vCPUs (AMD EPYC), summing to 29 s.", "BoltzTraP2, band interpolation and Boltzmann transport (4 atoms, 5 bands, 3,456 irreducible k-points): 43 s on 32 vCPUs (Intel Xeon).", "Together these used 32 vCPU-minutes."]}}